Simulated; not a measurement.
{"formula": "Cs2ThSnTe4", "space_group": "P2/m", "property": "refractive index and optical absorption", "method": {"name": "r²SCAN+rVV10 by independent particles, moved to HSE06's gap, without excitons, local fields, phonons or spin–orbit coupling", "program": "dft", "known_error": "In our tests on 54 crystals with direct gaps over 1.2 eV, it missed the refractive index measured below the gap by 3% on average, while Abbe numbers were about a quarter too high, and absorption near the edge was often only half the measured."}, "notes": ["If p, d or f levels of Te form a band edge, spin–orbit coupling mixes them, which can brighten a weak or forbidden transition, though not one that parity forbids, and can shrink the spread between polarisations.", "The onsets share the error of HSE06's gap. In our tests on 150 semiconductors to which it gave 1 to 4 eV, HSE06 missed the measured gap by 0.3 eV on average, and was up to about 1 eV too narrow in ionic ones.", "Coordinates of k are in the reciprocal axes of the conventional cell.", "The remaining notes are on the crystal's structure and ground state.", "Without spin–orbit coupling, a narrow gap in r²SCAN+rVV10 of a compound of Sb, Te, Hg or Tl can be too wide as well as too narrow."], "caution": "Some of these results are doubtful; see the notes after them.", "structure": {"cell": {"a": 8.107, "b": 4.642, "c": 9.148, "beta": 106.56}, "sites": [["Cs", "1a", 0, 0, 0], ["Cs", "1e", 0.5, 0.5, 0], ["Th", "1f", 0, 0.5, 0.5], ["Sn", "1g", 0.5, 0, 0.5], ["Te", "2m", 0.227, 0, 0.6936], ["Te", "2n", 0.2599, 0.5, 0.3072]], "relaxed_in": "r²SCAN+rVV10", "starting_structure": "a calculated one from the Alexandria database"}, "values": {"refractive_index_at_long_wavelengths": 2.77, "electronic_permittivity": 7.68, "refractive_index_at_589_nm": 3.45, "refractive_index_at_589_nm_by_polarisation": {"nearly perpendicular to the ab plane": 2.83, "along b": 3.58, "at 3° from a": 3.85}, "birefringence_at_long_wavelengths": 0.37, "birefringence_at_589_nm": 1.017, "abbe_number": null, "onset_of_direct_absorption_at_1_per_μm_eV": 2.08, "onset_above_band_gap_eV": 0.74, "onset_of_direct_absorption_at_10_per_μm_eV": 2.35, "direct_absorption_at_589_nm_per_μm": 1.2, "efficiency_of_an_ideal_solar_cell_0.5_μm_thick_by_direct_absorption_percent": 13.6}, "ground_state": {"method": "r²SCAN+rVV10", "program": "dft", "energy_above_hull_meV_per_atom": 4, "magnetic_order": "none"}, "notes_on_the_results": {"notes": ["Every transition is moved up by 0.23 eV, which makes the least direct gap 1.56 eV, as in HSE06. The band gap in HSE06 is 1.34 eV, and without phonons nothing is absorbed between the two.", "The transition across r²SCAN+rVV10's least direct gap, at the zone-boundary point k = (0.5, 0, −0.5), is forbidden or nearly so: its Kane energy 2|p|²/m is under 0.01 eV. The first transition at that point whose mean Kane energy is 1 eV or more lies 1.08 eV higher.", "Direct absorption that is under 1 per μm, but can still matter in a thick piece, begins at the least direct gap of 1.56 eV.", "Some polarisation reaches 1 per μm at 2.00 eV, and at 2.45 eV all of them do, a spread of 0.44 eV. The first polarisation lies along b and the last perpendicular to the ab plane, 90° apart.", "Up to 9 eV, the mean ε₂, smoothed by 0.1 eV, has a peak of 9.9 at 3.9 eV.", "Light of 589 nm lies above the direct gap, so the index there is the real part of a complex one, which we haven't tested and which can change fast with the wavelength. The mean index rises by 0.3663 from 656 to 486 nm, for an Abbe number of 6.7, which doesn't count, since the crystal absorbs at or near those wavelengths.", "Sunlight (AM1.5G) offers 35.1 mA/cm² above the band gap of 1.34 eV, of which a film 500 nm thick on a mirror, with no reflection at its front, absorbs 14.5 by direct transitions. With only the radiative loss of a perfect absorber with that gap, a film's efficiency would be 13.6%.", "Spin–orbit coupling, which is left out, narrows the least direct gap by 0.06 eV, and may move the onsets by as much."]}, "run_times": {"this_property": ["HSE06 single point with band energies (8 atoms, 50 k-points, bands at 8 k-points): 18 s on 16 vCPUs (AMD EPYC).", "r²SCAN+rVV10 single point with independent-particle optics (8 atoms, 50 k-points, 122 bands, k·p interpolation between the k-points): 73 s on 4 vCPUs (Intel Xeon).", "r²SCAN+rVV10 single point with independent-particle optics (8 atoms, 50 k-points, 1 k-point for the optics, 27 empty bands): 28 s on 4 vCPUs (Intel Xeon).", "Together these used 12 vCPU-minutes."]}}